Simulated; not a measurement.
{"material": "amorphous Zr₁O₁.₄₅N₀.₃₆ on SiGe", "family": "amorphous insulators on silicon, germanium and other cubic channels", "design": {"channel": "SiGe", "host": "Zr", "guest": null, "share": 0.4, "nitrogen": 0.2}, "what": "one periodic stack of amorphous Zr₁O₁.₄₅N₀.₃₆ and SiGe(001), with two interfaces", "formula": "Zr42Ge44N18O73Si44", "method": "A stack is periodic, with two abrupt interfaces on SiGe(001), and has no native oxide, interlayer, hydrogen or fixed charge. The insulator has just enough extra anions to take the electrons of the faces' cut bonds. The channel is an unstrained, ordered cell of eight atoms, and not a random alloy. The insulator was melted and quenched between the faces by the learned potential PET-MAD, with every mass set to 25 u, under restraints that keep the channel whole, its back bonds free of anions, the anions apart and the film unpolarised. Then r²SCAN relaxed it for up to about eight steps at one k-point, with the channel's inner planes held, and lined up the two sides by the potentials at their atoms. The insulator's edges are medians over 6 cells of the glass alone, which PET-MAD quenched and r²SCAN relaxed. They are from PBE0 with 1/ε∞ of exact exchange, in one snapshot of PET-MAD's zero-point and 300 K vibrations. The channel's edges are HSE06's at r²SCAN's lattice, with the valence edge raised as spin–orbit coupling raises r²SCAN's. The code is our DFT code, but for the channel's lattice and spin–orbit shift and the glass's ε∞, which are VASP's.", "check_against_measurements": {"summary": "This method failed its check, against internal photoemission from one group on 12 channels and photoemission from seven groups on silicon. Between channels, a change in the insulator's conduction edge over the channel's valence edge was 0.68 eV off (root mean square), where 0.5 was allowed and predicting no change gives 0.70. A change of insulator was 0.69 eV off for electrons, against 0.64, and 0.87 for holes, against 0.92. Without silica, both were about twice as far off as predicting no change. Against internal photoemission, the conduction edges of insulators other than silica lay 0.5 eV too low on silicon, on average, and 0.5 eV too high on germanium. Barriers for holes were 0.7 eV too high on average, and Al₂O₃'s and HfO₂'s on silicon 0.9 to 2.3 eV too high. Nine of the alloy channels weren't compared, SiGe among them. The channel's gap, which the barrier for electrons subtracts, is unchecked, as are the density, the permittivity and the bonds.", "properties": {}}, "caveats": ["The potential feels no long-range field, and it sets where the ions near the interface end up, and so the interface's dipole. Melting eight pairs again in r²SCAN moved their mean barriers by up to 0.7 eV, and the standard errors leave that out.", "A stack has a gap if r²SCAN gives it over 0.3 eV at its one k-point. The others are averaged in, and the mean is unsound if they are the majority.", "By our own rule, a cell is partly crystallised if its cations' strongest Bragg peak is over half a perfect crystal's. Glassy ones have 0.15 to 0.4 of it, and some lie between.", "The hybrid's gaps of these glasses can miss those of real films by about 2 eV either way. Silica's is 9.9 eV against a measured 8.9 (Afanas'ev and Stesmans, 2000)."], "this_stack": {"electron_barrier_ev": 0.875, "hole_barrier_ev": 2.384, "r2scan_gap_at_one_k_point_ev": 0.367}, "mean_of_all_stacks": {"electron_barrier_ev": 1.095, "hole_barrier_ev": 2.163, "percent_with_a_gap": 70.0}, "partly_crystallised": false, "strongest_bragg_peak_of_the_cations": 0.295, "mean_atom_of_the_channel_faces": {"bonds_to_insulator_anions": 1.938, "bonds_to_insulator_cations": 0.0, "bonds_along_the_face": 0.0, "share_with_under_four_bonds": 0.062}, "largest_force_left_ev_angstrom": 0.109, "quench_ps": 13.8, "structure_from_learned_potential": {"lattice_angstrom": [[11.106, 0.0, 0.0], [0.0, 11.106, 0.0], [0.0, 0.0, 30.559]], "sites_fractional": [["Si", 0.9804, 0.9705, 0.4564], ["Ge", 0.2728, 0.2611, 0.461], ["Si", 0.0173, 0.5211, 0.4546], ["Ge", 0.2361, 0.7069, 0.4707], ["Si", 0.5282, 0.9923, 0.4547], ["Ge", 0.715, 0.2243, 0.4595], ["Si", 0.4879, 0.4626, 0.453], ["Ge", 0.7815, 0.7568, 0.4485], ["Si", 0.1293, 0.3775, 0.4134], ["Ge", 0.3841, 0.1125, 0.4133], ["Si", 0.1319, 0.8657, 0.4163], ["Ge", 0.3769, 0.6162, 0.4147], ["Si", 0.6205, 0.3618, 0.4065], ["Ge", 0.8791, 0.1229, 0.4135], ["Si", 0.6311, 0.8693, 0.4064], ["Ge", 0.8953, 0.6221, 0.4026], ["Si", 0.0046, 0.2513, 0.3672], ["Ge", 0.2457, 0.9977, 0.3673], ["Si", 0.0142, 0.7565, 0.3628], ["Ge", 0.2479, 0.5004, 0.365], ["Si", 0.4969, 0.2418, 0.3632], ["Ge", 0.7512, 0.0034, 0.3635], ["Si", 0.5005, 0.7446, 0.3658], ["Ge", 0.7476, 0.4989, 0.364], ["Si", 0.1223, 0.125, 0.318], ["Ge", 0.3778, 0.375, 0.318], ["Si", 0.1223, 0.625, 0.318], ["Ge", 0.3778, 0.875, 0.318], ["Si", 0.6223, 0.125, 0.318], ["Ge", 0.8778, 0.375, 0.318], ["Si", 0.6223, 0.625, 0.318], ["Ge", 0.8778, 0.875, 0.318], ["Si", 0.0027, 0.0, 0.2726], ["Ge", 0.2472, 0.25, 0.2726], ["Si", 0.0027, 0.5, 0.2726], ["Ge", 0.2472, 0.75, 0.2726], ["Si", 0.5027, 0.0, 0.2726], ["Ge", 0.7472, 0.25, 0.2726], ["Si", 0.5027, 0.5, 0.2726], ["Ge", 0.7472, 0.75, 0.2726], ["Si", 0.1223, 0.375, 0.2271], ["Ge", 0.3778, 0.125, 0.2271], ["Si", 0.1223, 0.875, 0.2271], ["Ge", 0.3778, 0.625, 0.2271], ["Si", 0.6223, 0.375, 0.2271], ["Ge", 0.8778, 0.125, 0.2271], ["Si", 0.6223, 0.875, 0.2271], ["Ge", 0.8778, 0.625, 0.2271], ["Si", 0.0027, 0.25, 0.1817], ["Ge", 0.2472, 0.0, 0.1817], ["Si", 0.0027, 0.75, 0.1817], ["Ge", 0.2472, 0.5, 0.1817], ["Si", 0.5027, 0.25, 0.1817], ["Ge", 0.7472, 0.0, 0.1817], ["Si", 0.5027, 0.75, 0.1817], ["Ge", 0.7472, 0.5, 0.1817], ["Si", 0.1223, 0.125, 0.1363], ["Ge", 0.3778, 0.375, 0.1363], ["Si", 0.1223, 0.625, 0.1363], ["Ge", 0.3778, 0.875, 0.1363], ["Si", 0.6223, 0.125, 0.1363], ["Ge", 0.8778, 0.375, 0.1363], ["Si", 0.6223, 0.625, 0.1363], ["Ge", 0.8778, 0.875, 0.1363], ["Si", 0.0021, 0.0069, 0.0908], ["Ge", 0.2529, 0.2474, 0.0876], ["Si", 0.0, 0.5112, 0.0916], ["Ge", 0.2447, 0.7501, 0.0888], ["Si", 0.4996, 0.0051, 0.0899], ["Ge", 0.747, 0.2505, 0.0914], ["Si", 0.5038, 0.4985, 0.0885], ["Ge", 0.7416, 0.7534, 0.0896], ["Si", 0.1254, 0.3903, 0.0487], ["Ge", 0.399, 0.1358, 0.0378], ["Si", 0.1153, 0.8818, 0.0442], ["Ge", 0.386, 0.6332, 0.0425], ["Si", 0.6233, 0.3665, 0.0431], ["Ge", 0.8857, 0.14, 0.0459], ["Si", 0.6134, 0.8793, 0.0439], ["Ge", 0.8883, 0.6477, 0.0445], ["Si", 0.991, 0.2918, 0.0028], ["Ge", 0.2702, 0.982, 0.0017], ["Si", 0.963, 0.8105, 0.9939], ["Ge", 0.2424, 0.5162, 0.0001], ["Si", 0.5676, 0.2218, 0.9862], ["Ge", 0.7464, 0.0149, 0.0056], ["Si", 0.4796, 0.7763, 0.9929], ["Ge", 0.7699, 0.4947, 0.0085], ["O", 0.195, 0.0267, 0.8661], ["O", 0.9792, 0.5119, 0.6593], ["O", 0.3463, 0.2267, 0.6768], ["O", 0.8794, 0.8724, 0.4709], ["Zr", 0.7304, 0.2603, 0.6906], ["O", 0.8411, 0.7311, 0.6427], ["Zr", 0.1864, 0.295, 0.677], ["N", 0.637, 0.476, 0.5767], ["N", 0.5779, 0.2577, 0.7422], ["O", 0.3573, 0.8537, 0.9798], ["Zr", 0.2545, 0.9004, 0.7272], ["O", 0.6889, 0.028, 0.5774], ["O", 0.5557, 0.2192, 0.5872], ["O", 0.2141, 0.2234, 0.5137], ["O", 0.5871, 0.2646, 0.8407], ["N", 0.4284, 0.4754, 0.7038], ["O", 0.1256, 0.6763, 0.8181], ["O", 0.3254, 0.0541, 0.7561], ["Zr", 0.9961, 0.7604, 0.7755], ["Zr", 0.5308, 0.0422, 0.613], ["O", 0.4083, 0.0277, 0.842], ["O", 0.0868, 0.1602, 0.79], ["N", 0.8725, 0.5433, 0.5711], ["O", 0.6342, 0.0287, 0.8425], ["O", 0.0794, 0.2415, 0.9657], ["Zr", 0.9709, 0.4667, 0.7372], ["O", 0.7361, 0.8371, 0.8963], ["O", 0.7333, 0.5521, 0.9566], ["Zr", 0.623, 0.704, 0.8895], ["N", 0.828, 0.854, 0.7577], ["Zr", 0.8033, 0.8974, 0.6005], ["O", 0.1441, 0.2803, 0.8571], ["Zr", 0.7243, 0.9398, 0.7103], ["O", 0.8834, 0.3331, 0.714], ["O", 0.5828, 0.0064, 0.7554], ["Zr", 0.9712, 0.403, 0.602], ["O", 0.0916, 0.2527, 0.6218], ["O", 0.6598, 0.4099, 0.6701], ["O", 0.2279, 0.7649, 0.8888], ["O", 0.1265, 0.8947, 0.6668], ["N", 0.8304, 0.348, 0.8802], ["Zr", 0.2668, 0.8813, 0.6159], ["O", 0.8563, 0.906, 0.9846], ["O", 0.0346, 0.0376, 0.4994], ["O", 0.7956, 0.1058, 0.7286], ["O", 0.8729, 0.9631, 0.6623], ["O", 0.0245, 0.5539, 0.8974], ["Zr", 0.0071, 0.6594, 0.5484], ["O", 0.3459, 0.8213, 0.7846], ["Zr", 0.7605, 0.49, 0.5159], ["Zr", 0.0145, 0.6948, 0.6576], ["Zr", 0.5016, 0.9018, 0.8069], ["N", 0.485, 0.8853, 0.4891], ["O", 0.6142, 0.1006, 0.474], ["Zr", 0.3222, 0.9254, 0.8976], ["O", 0.3732, 0.7172, 0.6157], ["N", 0.7083, 0.2959, 0.5151], ["Zr", 0.9442, 0.2484, 0.8366], ["N", 0.1232, 0.7101, 0.6039], ["Zr", 0.257, 0.5703, 0.5927], ["O", 0.9435, 0.8071, 0.841], ["O", 0.4656, 0.0015, 0.9241], ["Zr", 0.3067, 0.678, 0.8302], ["O", 0.7593, 0.5829, 0.8708], ["Zr", 0.399, 0.403, 0.9015], ["Zr", 0.202, 0.4184, 0.8098], ["Zr", 0.4629, 0.131, 0.7166], ["O", 0.6045, 0.1178, 0.6716], ["O", 0.7613, 0.6621, 0.4947], ["Zr", 0.9731, 0.0561, 0.7574], ["N", 0.3341, 0.3005, 0.7909], ["Zr", 0.4738, 0.4145, 0.7639], ["O", 0.6543, 0.7699, 0.5736], ["Zr", 0.8679, 0.4869, 0.9161], ["Zr", 0.7771, 0.193, 0.5701], ["Zr", 0.132, 0.1599, 0.9096], ["Zr", 0.5264, 0.3606, 0.5455], ["Zr", 0.4742, 0.7969, 0.5421], ["O", 0.2178, 0.0181, 0.9479], ["N", 0.0887, 0.9085, 0.7574], ["O", 0.3108, 0.6986, 0.5261], ["O", 0.7881, 0.3122, 0.7975], ["Zr", 0.692, 0.4197, 0.8427], ["N", 0.3233, 0.5498, 0.7799], ["O", 0.5374, 0.5006, 0.8787], ["N", 0.6476, 0.7817, 0.8191], ["N", 0.665, 0.116, 0.9696], ["O", 0.5675, 0.5044, 0.4953], ["O", 0.6329, 0.8941, 0.6484], ["Zr", 0.2716, 0.5661, 0.7157], ["O", 0.1577, 0.027, 0.5938], ["O", 0.0768, 0.1429, 0.6984], ["O", 0.2833, 0.5058, 0.8634], ["O", 0.36, 0.2257, 0.8829], ["O", 0.3274, 0.7378, 0.7039], ["O", 0.5205, 0.2807, 0.9397], ["O", 0.579, 0.6285, 0.6485], ["O", 0.3998, 0.3628, 0.4809], ["O", 0.1528, 0.4115, 0.7287], ["O", 0.8944, 0.3932, 0.9823], ["O", 0.8183, 0.2734, 0.6259], ["Zr", 0.7868, 0.9085, 0.8383], ["O", 0.4457, 0.7858, 0.8628], ["Zr", 0.7017, 0.685, 0.7674], ["O", 0.9157, 0.4527, 0.4838], ["Zr", 0.5109, 0.4612, 0.6443], ["N", 0.4131, 0.9407, 0.5783], ["O", 0.6, 0.7779, 0.7242], ["O", 0.3197, 0.4405, 0.9575], ["O", 0.9149, 0.8093, 0.5625], ["O", 0.6207, 0.5202, 0.7856], ["Zr", 0.0816, 0.1452, 0.5473], ["Zr", 0.2641, 0.1436, 0.816], ["Zr", 0.0317, 0.0491, 0.6443], ["O", 0.3984, 0.4451, 0.5858], ["O", 0.9464, 0.2708, 0.5517], ["O", 0.9733, 0.1389, 0.8897], ["O", 0.5376, 0.7233, 0.949], ["O", 0.0797, 0.6561, 0.7207], ["N", 0.3847, 0.9494, 0.669], ["N", 0.0939, 0.6261, 0.4858], ["Zr", 0.0543, 0.7211, 0.8849], ["O", 0.9188, 0.0594, 0.5867], ["O", 0.0152, 0.7669, 0.9477], ["Zr", 0.5259, 0.1338, 0.8897], ["O", 0.232, 0.4813, 0.6504], ["Zr", 0.6874, 0.1602, 0.7927], ["N", 0.8586, 0.0801, 0.8121], ["Zr", 0.4873, 0.7817, 0.6696], ["Zr", 0.7186, 0.6261, 0.6037], ["O", 0.87, 0.607, 0.7614], ["O", 0.1079, 0.4878, 0.5692], ["O", 0.0166, 0.4114, 0.7984]]}, "structure_after_r2scan": {"lattice_angstrom": [[11.106, 0.0, 0.0], [0.0, 11.106, 0.0], [0.0, 0.0, 30.559]], "sites_fractional": [["Si", 0.9765, 0.9709, 0.4547], ["Ge", 0.2658, 0.2574, 0.4587], ["Si", 0.0133, 0.52, 0.4548], ["Ge", 0.2294, 0.7073, 0.4673], ["Si", 0.5296, 0.9866, 0.4546], ["Ge", 0.7112, 0.223, 0.4575], ["Si", 0.4831, 0.4605, 0.4494], ["Ge", 0.78, 0.7547, 0.4487], ["Si", 0.1244, 0.3747, 0.4136], ["Ge", 0.3814, 0.1083, 0.4143], ["Si", 0.1282, 0.866, 0.4155], ["Ge", 0.3731, 0.6166, 0.4136], ["Si", 0.6172, 0.3584, 0.4046], ["Ge", 0.8753, 0.1229, 0.4129], ["Si", 0.6297, 0.8651, 0.4062], ["Ge", 0.8909, 0.619, 0.4027], ["Si", 0.0016, 0.2495, 0.3664], ["Ge", 0.2444, 0.9958, 0.3664], ["Si", 0.0107, 0.7533, 0.3626], ["Ge", 0.2445, 0.4976, 0.3646], ["Si", 0.4925, 0.2377, 0.3626], ["Ge", 0.7492, 0.0003, 0.3631], ["Si", 0.499, 0.7439, 0.3649], ["Ge", 0.745, 0.4964, 0.3632], ["Si", 0.1223, 0.125, 0.318], ["Ge", 0.3778, 0.375, 0.318], ["Si", 0.1223, 0.625, 0.318], ["Ge", 0.3778, 0.875, 0.318], ["Si", 0.6223, 0.125, 0.318], ["Ge", 0.8778, 0.375, 0.318], ["Si", 0.6223, 0.625, 0.318], ["Ge", 0.8778, 0.875, 0.318], ["Si", 0.0027, 0.0, 0.2726], ["Ge", 0.2472, 0.25, 0.2726], ["Si", 0.0027, 0.5, 0.2726], ["Ge", 0.2472, 0.75, 0.2726], ["Si", 0.5027, 0.0, 0.2726], ["Ge", 0.7472, 0.25, 0.2726], ["Si", 0.5027, 0.5, 0.2726], ["Ge", 0.7472, 0.75, 0.2726], ["Si", 0.1223, 0.375, 0.2271], ["Ge", 0.3778, 0.125, 0.2271], ["Si", 0.1223, 0.875, 0.2271], ["Ge", 0.3778, 0.625, 0.2271], ["Si", 0.6223, 0.375, 0.2271], ["Ge", 0.8778, 0.125, 0.2271], ["Si", 0.6223, 0.875, 0.2271], ["Ge", 0.8778, 0.625, 0.2271], ["Si", 0.0027, 0.25, 0.1817], ["Ge", 0.2472, 0.0, 0.1817], ["Si", 0.0027, 0.75, 0.1817], ["Ge", 0.2472, 0.5, 0.1817], ["Si", 0.5027, 0.25, 0.1817], ["Ge", 0.7472, 0.0, 0.1817], ["Si", 0.5027, 0.75, 0.1817], ["Ge", 0.7472, 0.5, 0.1817], ["Si", 0.1223, 0.125, 0.1363], ["Ge", 0.3778, 0.375, 0.1363], ["Si", 0.1223, 0.625, 0.1363], ["Ge", 0.3778, 0.875, 0.1363], ["Si", 0.6223, 0.125, 0.1363], ["Ge", 0.8778, 0.375, 0.1363], ["Si", 0.6223, 0.625, 0.1363], ["Ge", 0.8778, 0.875, 0.1363], ["Si", 0.0015, 0.0065, 0.0907], ["Ge", 0.2545, 0.2453, 0.0881], ["Si", 0.9973, 0.5132, 0.0921], ["Ge", 0.242, 0.7519, 0.0893], ["Si", 0.4978, 0.0053, 0.089], ["Ge", 0.746, 0.2514, 0.0916], ["Si", 0.504, 0.497, 0.089], ["Ge", 0.7399, 0.7537, 0.0896], ["Si", 0.1145, 0.3807, 0.0508], ["Ge", 0.3955, 0.1349, 0.0352], ["Si", 0.1117, 0.88, 0.0432], ["Ge", 0.3889, 0.6384, 0.0441], ["Si", 0.6216, 0.3655, 0.0419], ["Ge", 0.8809, 0.1365, 0.0456], ["Si", 0.6123, 0.8788, 0.043], ["Ge", 0.8837, 0.646, 0.0436], ["Si", 0.9832, 0.2877, 0.0024], ["Ge", 0.2647, 0.9808, 0.0011], ["Si", 0.9588, 0.8059, 0.9937], ["Ge", 0.2631, 0.4892, 0.0115], ["Si", 0.5664, 0.2197, 0.9853], ["Ge", 0.7439, 0.0122, 0.0045], ["Si", 0.4768, 0.7785, 0.9918], ["Ge", 0.766, 0.4937, 0.008], ["O", 0.1813, 0.0254, 0.8645], ["O", 0.9696, 0.5081, 0.658], ["O", 0.3409, 0.2292, 0.6705], ["O", 0.8754, 0.8736, 0.4697], ["Zr", 0.7062, 0.2657, 0.6866], ["O", 0.8137, 0.7066, 0.6445], ["Zr", 0.1647, 0.2507, 0.6812], ["N", 0.6211, 0.4637, 0.5716], ["N", 0.5609, 0.252, 0.7394], ["O", 0.3537, 0.8539, 0.9787], ["Zr", 0.2394, 0.8893, 0.7249], ["O", 0.6823, 0.0134, 0.5774], ["O", 0.5482, 0.2108, 0.5811], ["O", 0.2068, 0.2209, 0.5113], ["O", 0.5682, 0.2656, 0.8354], ["N", 0.4055, 0.4493, 0.7098], ["O", 0.1121, 0.6668, 0.8177], ["O", 0.2987, 0.0566, 0.7498], ["Zr", 0.9838, 0.7504, 0.7744], ["Zr", 0.5218, 0.0423, 0.6083], ["O", 0.391, 0.0302, 0.8388], ["O", 0.0634, 0.1495, 0.7867], ["N", 0.8505, 0.5329, 0.5748], ["O", 0.6184, 0.0264, 0.8395], ["O", 0.0686, 0.2378, 0.9643], ["Zr", 0.9589, 0.4659, 0.7312], ["O", 0.726, 0.8324, 0.8948], ["O", 0.7273, 0.5477, 0.9556], ["Zr", 0.6135, 0.7002, 0.8879], ["N", 0.8169, 0.8562, 0.7568], ["Zr", 0.7638, 0.8535, 0.5991], ["O", 0.121, 0.2742, 0.8567], ["Zr", 0.7057, 0.9322, 0.7075], ["O", 0.855, 0.3392, 0.7108], ["O", 0.5612, 0.9985, 0.752], ["Zr", 0.9645, 0.3977, 0.6012], ["O", 0.0851, 0.2561, 0.6243], ["O", 0.6328, 0.415, 0.6609], ["O", 0.2134, 0.768, 0.8859], ["O", 0.101, 0.8735, 0.6629], ["N", 0.8201, 0.3427, 0.8787], ["Zr", 0.2554, 0.8868, 0.6137], ["O", 0.856, 0.9043, 0.9829], ["O", 0.0301, 0.0372, 0.4979], ["O", 0.7766, 0.1007, 0.7248], ["O", 0.8445, 0.9417, 0.6579], ["O", 0.0143, 0.5473, 0.8929], ["Zr", 0.9807, 0.6453, 0.5446], ["O", 0.3337, 0.821, 0.7835], ["Zr", 0.7457, 0.4903, 0.5175], ["Zr", 0.9988, 0.6935, 0.6527], ["Zr", 0.4897, 0.9003, 0.8071], ["N", 0.4914, 0.8795, 0.49], ["O", 0.6156, 0.0961, 0.4728], ["Zr", 0.3103, 0.926, 0.8963], ["O", 0.3554, 0.73, 0.6077], ["N", 0.7066, 0.294, 0.5122], ["Zr", 0.9286, 0.2382, 0.8345], ["N", 0.1031, 0.6988, 0.5979], ["Zr", 0.2481, 0.5795, 0.5834], ["O", 0.9304, 0.8024, 0.8395], ["O", 0.457, 0.0025, 0.9204], ["Zr", 0.2946, 0.678, 0.8293], ["O", 0.7516, 0.5776, 0.8694], ["Zr", 0.3932, 0.4046, 0.9041], ["Zr", 0.183, 0.4198, 0.8167], ["Zr", 0.448, 0.1255, 0.7127], ["O", 0.5863, 0.118, 0.6679], ["O", 0.766, 0.666, 0.4972], ["Zr", 0.9477, 0.0376, 0.7552], ["N", 0.3051, 0.2961, 0.7923], ["Zr", 0.4517, 0.4032, 0.7695], ["O", 0.6313, 0.7359, 0.5802], ["Zr", 0.8599, 0.4817, 0.915], ["Zr", 0.7679, 0.1847, 0.5677], ["Zr", 0.1142, 0.1531, 0.9084], ["Zr", 0.5097, 0.3535, 0.5411], ["Zr", 0.464, 0.7927, 0.543], ["O", 0.2094, 0.0153, 0.9467], ["N", 0.0748, 0.8976, 0.7561], ["O", 0.3068, 0.6956, 0.5225], ["O", 0.776, 0.3056, 0.7964], ["Zr", 0.6828, 0.4165, 0.8414], ["N", 0.3045, 0.5435, 0.7816], ["O", 0.5302, 0.4972, 0.8778], ["N", 0.635, 0.7767, 0.8176], ["N", 0.6628, 0.1144, 0.9687], ["O", 0.561, 0.503, 0.4919], ["O", 0.6057, 0.8897, 0.648], ["Zr", 0.2555, 0.5557, 0.715], ["O", 0.1434, 0.027, 0.5939], ["O", 0.0474, 0.1125, 0.6957], ["O", 0.2758, 0.507, 0.8674], ["O", 0.3493, 0.2338, 0.8852], ["O", 0.3191, 0.7266, 0.7038], ["O", 0.5192, 0.2802, 0.9389], ["O", 0.5198, 0.6041, 0.6453], ["O", 0.395, 0.3598, 0.4766], ["O", 0.1346, 0.4004, 0.7148], ["O", 0.8896, 0.3908, 0.9817], ["O", 0.7993, 0.2664, 0.6239], ["Zr", 0.7739, 0.9037, 0.8365], ["O", 0.4344, 0.7856, 0.862], ["Zr", 0.6867, 0.6762, 0.7658], ["O", 0.9172, 0.4694, 0.4904], ["Zr", 0.4461, 0.4347, 0.6462], ["N", 0.3999, 0.9457, 0.5751], ["O", 0.5931, 0.7628, 0.7195], ["O", 0.3132, 0.4383, 0.9614], ["O", 0.9018, 0.8, 0.5659], ["O", 0.6069, 0.5148, 0.7849], ["Zr", 0.0726, 0.1441, 0.5464], ["Zr", 0.2378, 0.1335, 0.8104], ["Zr", 0.0007, 0.0238, 0.6394], ["O", 0.3762, 0.4306, 0.579], ["O", 0.9394, 0.2699, 0.551], ["O", 0.9566, 0.1268, 0.8877], ["O", 0.5302, 0.7208, 0.948], ["O", 0.0669, 0.6472, 0.7185], ["N", 0.3586, 0.9429, 0.6682], ["N", 0.0908, 0.6277, 0.4841], ["Zr", 0.0406, 0.7179, 0.8837], ["O", 0.9134, 0.0646, 0.5832], ["O", 0.0071, 0.7559, 0.9474], ["Zr", 0.5103, 0.1383, 0.887], ["O", 0.2694, 0.5213, 0.6459], ["Zr", 0.6725, 0.1569, 0.7893], ["N", 0.8401, 0.0748, 0.8104], ["Zr", 0.4693, 0.7704, 0.6657], ["Zr", 0.6906, 0.5692, 0.6172], ["O", 0.8558, 0.6034, 0.758], ["O", 0.0941, 0.4829, 0.5677], ["O", 0.0116, 0.4073, 0.7921]]}, "definitions": "The barrier for holes is the channel's valence edge less the insulator's, and that for electrons is the insulator's conduction edge less the channel's. By our own rule, the glass's valence edge passes over one filled level for every 20 anions, which in oxides usually puts it 0.2 to 0.7 eV under the highest, and with nitrogen can put it further. Its conduction edge passes over up to as many empty levels that are spread over fewer than ten atoms.", "run_times": ["r²SCAN and HSE06 on the channel's crystal in our DFT code (8 atoms): 40 s on 16 vCPUs (AMD EPYC).", "melt, quench and vibrations of the glass with PET-MAD, 6 runs (101 atoms): 2,112 to 2,162 s each on 4 vCPUs (AMD EPYC).", "r²SCAN relaxation of the glass in our DFT code, 6 runs (101 atoms): 88 to 740 s each on 16 vCPUs (AMD EPYC).", "levels of the glass in our DFT code, once with HSE06 and twice with dielectric-dependent PBE0, 6 runs (101 atoms): 194 to 850 s each on 16 vCPUs (AMD EPYC, Intel Xeon).", "melt and quench of the insulator on the channel with PET-MAD, 10 runs (221 atoms): 585 to 2,025 s each on 16 vCPUs (AMD EPYC, Intel Xeon).", "r²SCAN relaxation of the stack in our DFT code, 10 runs (221 atoms): 168 to 364 s each on 16 vCPUs (AMD EPYC)."]}